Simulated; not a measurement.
{"formula": "Mn7(HPO4)4(PO4)2", "space_group": "P-1", "property": "Bader charges", "method": {"name": "r²SCAN+U (U = 1.7 eV on Mn), with Bader's analysis of the density", "program": "our DFT code", "known_error": "In our tests on over 100 crystals, our DFT code's and VASP's mean charges of an element differed by 0.01 e in the median, and by about 0.3 e at most, in perchlorates, where our DFT code's match a calculation with all the electrons."}, "notes": ["Sites are numbered by element in the order of the structure's list, and are given only where an element's atoms differ by 0.05 e or more.", "A Bader charge is not an oxidation state: in a salt it's usually smaller, and in an alloy it also counts how the atoms share the space.", "Our own script averages the atoms' charges, and gives any maximum of the density on a bond between two like atoms of a non-metal or metalloid to those atoms.", "The remaining notes are on the crystal's structure and ground state.", "In our tests on oxides of divalent Mn or Ni, the gap in r²SCAN with a U was mostly too narrow, by up to 1.8 eV.", "r²SCAN+U can choose the wrong magnetic order, or give one to a crystal that really has none."], "caution": "The crystal's structure or ground state is in some doubt; see the notes after the results.", "values": {"mean_charges_e": {"Mn": 1.61, "H": 0.66, "P": 3.88, "O": -1.55}, "charges_of_unlike_sites_e": {"O1": -1.57, "O2": -1.56, "O3": -1.55, "O4": -1.56, "O5": -1.49, "O6": -1.57, "O7": -1.56, "O8": -1.48, "O9": -1.57, "O10": -1.57, "O11": -1.56, "O12": -1.55}, "mean_basin_volumes_Å3": {"Mn": 10.5, "H": 1.2, "P": 2.8, "O": 14.8}}, "structure": {"cell": {"a": 6.622, "b": 8.063, "c": 9.748, "alpha": 104.17, "beta": 109.74, "gamma": 101.02}, "sites": [["Mn", "1a", 0, 0, 0], ["Mn", "2i", 0.0514, 0.7149, 0.513], ["Mn", "2i", 0.2815, 0.8163, 0.2821], ["Mn", "2i", 0.3876, 0.454, 0.113], ["H", "2i", 0.1808, 0.8749, 0.8099], ["H", "2i", 0.3703, 0.4217, 0.5548], ["P", "2i", 0.0828, 0.5792, 0.8259], ["P", "2i", 0.2296, 0.1419, 0.7808], ["P", "2i", 0.4157, 0.2336, 0.3759], ["O", "2i", 0.0228, 0.1655, 0.665], ["O", "2i", 0.0481, 0.5445, 0.6554], ["O", "2i", 0.1062, 0.7784, 0.9014], ["O", "2i", 0.1245, 0.5401, 0.1677], ["O", "2i", 0.2105, 0.9339, 0.7322], ["O", "2i", 0.2249, 0.185, 0.9423], ["O", "2i", 0.262, 0.0618, 0.2427], ["O", "2i", 0.2803, 0.2979, 0.476], ["O", "2i", 0.2961, 0.5346, 0.9098], ["O", "2i", 0.3849, 0.8028, 0.512], ["O", "2i", 0.4469, 0.2384, 0.7753], ["O", "2i", 0.4905, 0.3861, 0.3212]], "relaxed_in": "r²SCAN+U (U = 1.7 eV on Mn)", "starting_structure": "a measured one from the Crystallography Open Database"}, "ground_state": {"method": "r²SCAN+U", "program": "our DFT code", "energy_above_hull_meV_per_atom": 0, "magnetic_order": "ferrimagnetic", "kind_of_order_is_decided_in_this_method": false}, "notes_on_the_results": {"notes": ["The remaining notes are on the crystal's structure and ground state.", "The magnetic order is undecided, since the lowest states are too close to rank with confidence.", "The gap depends on the order: in r²SCAN+U and on the same k-points, another state, with opposed spins and no net moment, has a gap that is 0.19 eV wider."]}, "run_times": {"this_property": ["Our DFT code, r²SCAN+U single point with Bader charges (41 atoms, 96 k-points, spin-polarised): 2.0 min on 16 vCPUs (AMD EPYC)."]}}